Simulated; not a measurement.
{"material": "amorphous SiO₂/largely crystalline HfO₂ with an oxide layer of 50% Ag and 50% Mg", "family": "dipole layers between amorphous silica and largely crystalline hafnia", "design": {"dopant": "Mg", "codopant": "Ag", "share": 50}, "added_cations_1e14_per_cm2": {"Ag": 3.63, "Mg": 3.63}, "method": "Learned potentials made this structure. NEP89 quenched the two films, and PET-MAD relaxed them, and then, with every mass set to 25 u, melted the middle of the stack at 5000 K, held it at 3200 K for 4.5 ps, cooled it to 1400 K in 9 ps and then to 100 K, and relaxed it. r²SCAN at 500 eV (PAW, Γ point, dipole correction) then relaxed it for up to 12 steps, towards 0.12 eV/Å. Atoms tagged 0 stayed where the potentials put them, and those tagged 2 moved as one body. The undoped stacks' and crystalline oxides' values were calculated beforehand in the DFT code, with the same PAW files. A threshold shift is the vacuum step of a blank, which is the same stack with a layer of HfO₂, less this stack's.", "check_against_measurements": "This method missed its check: for six elements, differences between mean shifts were 0.32 V off, where 0.25 was allowed and predicting no change gives 0.44. That supports a large change's direction, and not its size. The other quantities are unchecked. No measured shift was compared for Ag.", "limits": "There is no silicon channel, gate metal or fixed charge, and the layer was put at the interface by hand. The potentials have no explicit long-range electrostatics. PET-MAD's energies favour large dipoles more than r²SCAN's do, so it probably exaggerates differences between layers. The slab's free faces can set its gap. The melt's height is fixed by an assumed volume for each oxide, which the added thickness mostly repeats.", "note": "This is one small glass. Its step scatters from glass to glass by 0.6 to 1.2 V, depending on the layer, so only the mean of many is a prediction. A state's shares are as the DFT code divides it among the atoms, and another division would give other shares.", "zero_of_the_shifts": "The blank only adds HfO₂ to HfO₂, which should shift nothing, yet its vacuum step lies 0.26 ± 0.05 V from that of the stack with no layer, for an unknown cause. So the zero of these shifts is unsure by about that much, and those from the blank were mostly more negative than the measured ones.", "threshold_shift_of_all_cells_V": {"mean": -0.776, "standard_error": 0.081, "cells": 123, "mean_from_the_stack_with_no_layer": -0.506}, "r2SCAN": {"vacuum_step_hafnia_less_silica_eV": -0.488, "slab_gap_eV": 2.884, "highest_filled_state_shares": {"O": 0.43, "Si": 0.0, "Hf": 0.04, "Ag": 0.53, "Mg": 0.0}, "lowest_empty_state_shares": {"O": 0.52, "Si": 0.09, "Hf": 0.03, "Ag": 0.34, "Mg": 0.02}, "threshold_shift_V": -0.428, "largest_force_left_eV_per_angstrom": 0.094, "dopants": {"Ag": {"effective_coordination_number": 3.08, "oxygen_bond_angstrom": 2.318, "share_of_its_oxygens_on_Si": 0.71, "share_of_its_oxygens_on_Hf": 0.36}, "Mg": {"effective_coordination_number": 3.82, "oxygen_bond_angstrom": 1.971, "share_of_its_oxygens_on_Si": 0.69, "share_of_its_oxygens_on_Hf": 0.5}}, "Si_O_Si_bridges": 41, "oxygens_on_one_Si": 14, "O_O_bonds": 0}, "structure_from_the_learned_potentials": {"cell_angstrom": [10.5, 10.5, 29.0], "elements": "O O O O O O O O O O Si O O Si O Si O Si Si Si O O Si O Si Si O O O O O O O O O Si Si Si Si O O O O Si Si Si Si O O O O O O Si O Si Si Si O Si Si O O O Si O O O O O O O O O Hf O O Hf O O O O Hf Hf O Hf Hf O O O O O O O Hf Hf Hf O O O Hf O O O O Hf O O O O O Hf Hf O O O O Hf O O O Hf Hf O O Hf Hf O O O Hf O Hf O O Hf Hf O Hf O Hf O O O O O Ag O O Mg Ag O Mg Mg Ag Mg O Ag", "tags": "11111101011001100110110011000111111010000000110010101101010001010100000021221212222211112112111112211221111222121222221121212211222221111121221111111111111111", "positions_angstrom": [[1.681, 6.282, 15.628], [1.015, 6.572, 13.134], [9.51, 9.953, 11.259], [1.298, 0.435, 10.258], [10.375, 5.166, 11.23], [8.672, 2.329, 13.451], [4.453, 9.65, 7.084], [9.215, 10.301, 14.028], [8.537, 1.467, 6.636], [8.265, 6.832, 10.814], [1.519, 7.382, 14.44], [7.376, 3.233, 5.322], [0.946, 4.693, 7.324], [3.448, 3.166, 12.465], [5.751, 0.233, 10.934], [6.876, 3.673, 9.246], [5.668, 2.308, 6.848], [5.835, 9.416, 11.83], [1.459, 2.026, 10.592], [7.638, 4.477, 6.364], [7.808, 4.394, 10.367], [6.976, 2.093, 9.671], [7.037, 1.801, 6.108], [3.736, 7.984, 9.143], [10.244, 2.543, 13.155], [10.366, 10.272, 9.911], [4.227, 7.091, 6.736], [0.634, 2.072, 6.916], [2.06, 8.692, 7.218], [9.242, 7.861, 13.108], [2.407, 4.506, 12.474], [4.147, 6.108, 10.902], [7.282, 9.316, 12.534], [0.21, 2.422, 11.563], [0.103, 4.089, 13.589], [10.15, 5.696, 7.348], [5.461, 6.798, 14.979], [1.544, 3.213, 7.654], [5.978, 0.838, 9.495], [6.539, 0.26, 5.731], [0.088, 8.867, 9.05], [5.784, 6.479, 8.713], [7.687, 3.846, 7.862], [4.573, 2.698, 7.973], [3.988, 9.123, 14.338], [4.829, 7.094, 9.941], [0.469, 8.68, 7.468], [9.09, 5.178, 6.223], [2.956, 7.958, 13.885], [5.279, 3.87, 8.888], [5.772, 8.149, 10.821], [10.352, 9.984, 6.692], [2.88, 2.174, 11.331], [8.957, 9.356, 12.745], [9.738, 0.863, 8.823], [0.838, 5.096, 12.558], [5.798, 6.813, 7.106], [9.035, 5.528, 10.363], [4.536, 1.378, 8.929], [9.944, 0.983, 7.222], [3.575, 8.362, 7.554], [5.971, 6.622, 13.455], [6.461, 5.6, 6.277], [3.504, 2.453, 13.901], [6.073, 9.755, 6.947], [4.887, 3.813, 12.219], [9.519, 5.755, 8.841], [6.605, 8.215, 6.795], [3.15, 3.108, 7.313], [6.627, 10.364, 8.363], [1.504, 2.949, 9.241], [10.481, 7.232, 6.951], [4.586, 1.258, 21.86], [3.411, 10.423, 15.074], [1.084, 7.979, 23.25], [1.081, 9.233, 21.667], [6.554, 6.408, 16.109], [6.332, 5.395, 22.149], [1.424, 4.796, 17.732], [1.086, 6.508, 21.862], [6.332, 4.02, 23.62], [8.08, 9.235, 21.667], [9.833, 5.396, 22.15], [4.585, 2.728, 23.251], [5.048, 8.334, 15.292], [1.243, 4.029, 19.541], [6.486, 1.053, 18.098], [9.854, 4.822, 19.936], [8.083, 6.511, 21.86], [6.378, 0.084, 19.968], [0.723, 2.196, 18.923], [1.087, 3.982, 21.67], [6.293, 8.128, 18.971], [9.728, 10.333, 19.954], [0.436, 0.127, 15.263], [6.063, 4.476, 16.747], [2.619, 1.163, 18.392], [2.835, 1.58, 23.677], [2.833, 4.021, 23.628], [1.142, 0.214, 17.279], [8.053, 4.049, 19.479], [9.829, 1.581, 23.677], [2.835, 6.832, 23.678], [3.147, 2.637, 16.647], [5.818, 3.26, 15.311], [4.439, 1.693, 15.447], [7.798, 4.947, 17.727], [6.333, 9.272, 23.625], [8.084, 1.263, 21.851], [4.584, 6.51, 21.858], [2.904, 0.05, 20.002], [9.831, 0.145, 22.15], [4.495, 4.243, 19.57], [6.332, 6.829, 23.676], [9.833, 6.831, 23.676], [4.59, 9.234, 21.665], [4.581, 3.983, 21.669], [2.833, 0.146, 22.15], [3.245, 8.009, 18.817], [9.016, 7.648, 18.637], [1.082, 1.258, 21.867], [4.535, 9.181, 19.44], [4.585, 7.979, 23.249], [8.05, 10.254, 17.922], [2.834, 9.272, 23.618], [8.083, 2.729, 23.246], [2.809, 4.758, 16.365], [8.285, 2.211, 18.765], [8.084, 3.987, 21.664], [6.338, 1.578, 23.674], [8.083, 7.98, 23.251], [9.832, 4.023, 23.621], [6.336, 0.143, 22.149], [2.831, 5.269, 20.081], [6.331, 0.918, 16.047], [9.82, 0.913, 18.224], [8.052, 9.09, 19.561], [4.508, 0.351, 17.973], [1.083, 2.731, 23.254], [5.854, 3.05, 18.33], [2.834, 5.393, 22.154], [9.828, 9.272, 23.622], [9.496, 1.15, 16.223], [3.108, 2.822, 19.436], [4.713, 9.568, 12.951], [0.748, 8.666, 15.013], [0.211, 6.866, 17.496], [4.327, 5.085, 17.662], [4.296, 5.632, 15.087], [4.369, 5.654, 12.69], [6.83, 3.096, 12.693], [6.34, 5.068, 20.048], [8.019, 1.153, 14.934], [7.405, 6.921, 17.815], [7.958, 8.365, 9.255], [7.582, 7.134, 12.554], [0.754, 1.562, 13.971], [1.242, 8.32, 19.583]]}, "structure_after_r2SCAN": {"cell_angstrom": [10.5, 10.5, 29.0], "elements": "O O O O O O O O O O Si O O Si O Si O Si Si Si O O Si O Si Si O O O O O O O O O Si Si Si Si O O O O Si Si Si Si O O O O O O Si O Si Si Si O Si Si O O O Si O O O O O O O O O Hf O O Hf O O O O Hf Hf O Hf Hf O O O O O O O Hf Hf Hf O O O Hf O O O O Hf O O O O O Hf Hf O O O O Hf O O O Hf Hf O O Hf Hf O O O Hf O Hf O O Hf Hf O Hf O Hf O O O O O Ag O O Mg Ag O Mg Mg Ag Mg O Ag", "tags": "11111101011001100110110011000111111010000000110010101101010001010100000021221212222211112112111112211221111222121222221121212211222221111121221111111111111111", "positions_angstrom": [[1.725, 6.167, 15.549], [1.043, 6.512, 13.066], [9.529, 9.923, 11.228], [1.32, 0.414, 10.219], [10.363, 5.117, 11.209], [8.705, 2.259, 13.423], [4.453, 9.65, 7.084], [9.314, 10.231, 13.957], [8.537, 1.467, 6.636], [8.252, 6.818, 10.786], [1.573, 7.287, 14.38], [7.376, 3.233, 5.322], [0.946, 4.693, 7.324], [3.471, 3.109, 12.427], [5.779, 0.217, 10.933], [6.876, 3.673, 9.246], [5.668, 2.308, 6.848], [5.868, 9.395, 11.824], [1.478, 2.0, 10.57], [7.638, 4.477, 6.364], [7.806, 4.384, 10.365], [6.978, 2.091, 9.656], [7.037, 1.801, 6.108], [3.736, 7.984, 9.143], [10.275, 2.488, 13.137], [10.378, 10.269, 9.895], [4.227, 7.091, 6.736], [0.634, 2.072, 6.916], [2.06, 8.692, 7.218], [9.268, 7.79, 13.055], [2.408, 4.428, 12.432], [4.156, 6.082, 10.886], [7.326, 9.287, 12.499], [0.228, 2.383, 11.541], [0.108, 4.042, 13.566], [10.15, 5.696, 7.348], [5.451, 6.684, 14.936], [1.544, 3.213, 7.654], [5.978, 0.838, 9.495], [6.539, 0.26, 5.731], [0.088, 8.867, 9.05], [5.784, 6.479, 8.713], [7.687, 3.846, 7.862], [4.573, 2.698, 7.973], [4.007, 9.021, 14.316], [4.826, 7.09, 9.937], [0.469, 8.68, 7.468], [9.09, 5.178, 6.223], [3.005, 7.861, 13.797], [5.279, 3.87, 8.888], [5.772, 8.144, 10.804], [10.352, 9.984, 6.692], [2.907, 2.119, 11.293], [9.003, 9.288, 12.696], [9.738, 0.863, 8.823], [0.846, 5.032, 12.52], [5.798, 6.813, 7.106], [9.032, 5.512, 10.355], [4.536, 1.378, 8.929], [9.944, 0.983, 7.222], [3.575, 8.362, 7.554], [5.974, 6.583, 13.409], [6.461, 5.6, 6.277], [3.524, 2.386, 13.858], [6.073, 9.755, 6.947], [4.902, 3.769, 12.175], [9.519, 5.755, 8.841], [6.605, 8.215, 6.795], [3.15, 3.108, 7.313], [6.627, 10.364, 8.363], [1.504, 2.949, 9.241], [10.481, 7.232, 6.951], [4.646, 1.02, 21.748], [3.374, 10.312, 15.028], [1.144, 7.741, 23.138], [1.142, 8.995, 21.555], [6.549, 6.244, 16.036], [6.393, 5.156, 22.038], [1.456, 4.575, 17.6], [1.146, 6.269, 21.75], [6.392, 3.782, 23.508], [8.14, 8.997, 21.555], [9.894, 5.158, 22.038], [4.646, 2.489, 23.14], [5.03, 8.213, 15.295], [1.302, 3.837, 19.431], [6.556, 0.86, 17.997], [9.916, 4.628, 19.823], [8.143, 6.272, 21.748], [6.446, -0.113, 19.855], [0.791, 2.003, 18.842], [1.147, 3.743, 21.558], [6.363, 7.944, 18.866], [9.789, 10.132, 19.85], [0.528, 0.042, 15.194], [6.125, 4.293, 16.666], [2.688, 0.968, 18.313], [2.896, 1.342, 23.565], [2.894, 3.782, 23.516], [1.204, 0.042, 17.198], [8.12, 3.859, 19.372], [9.889, 1.343, 23.565], [2.896, 6.593, 23.566], [3.201, 2.471, 16.567], [5.852, 3.133, 15.197], [4.479, 1.556, 15.361], [7.865, 4.761, 17.621], [6.393, 9.033, 23.513], [8.144, 1.025, 21.739], [4.644, 6.271, 21.746], [2.962, -0.172, 19.893], [9.892, -0.093, 22.039], [4.548, 4.04, 19.461], [6.393, 6.59, 23.565], [9.894, 6.593, 23.564], [4.65, 8.996, 21.553], [4.641, 3.744, 21.557], [2.894, -0.093, 22.038], [3.358, 7.812, 18.599], [9.066, 7.451, 18.522], [1.143, 1.02, 21.755], [4.602, 8.972, 19.313], [4.646, 7.741, 23.138], [8.116, 10.065, 17.803], [2.894, 9.034, 23.507], [8.144, 2.491, 23.134], [2.843, 4.585, 16.254], [8.34, 2.028, 18.658], [8.144, 3.749, 21.552], [6.398, 1.34, 23.562], [8.143, 7.741, 23.139], [9.892, 3.784, 23.509], [6.396, -0.096, 22.037], [2.89, 5.073, 19.958], [6.381, 0.782, 15.946], [9.886, 0.732, 18.143], [8.121, 8.898, 19.451], [4.572, 0.169, 17.872], [1.144, 2.492, 23.142], [5.905, 2.859, 18.211], [2.895, 5.154, 22.042], [9.889, 9.034, 23.51], [9.566, 1.03, 16.156], [3.164, 2.623, 19.353], [4.789, 9.55, 12.987], [0.808, 8.578, 14.934], [0.24, 6.676, 17.372], [4.367, 4.879, 17.539], [4.281, 5.525, 14.952], [4.359, 5.603, 12.672], [6.853, 3.069, 12.7], [6.4, 4.862, 19.934], [8.083, 1.029, 14.88], [7.455, 6.735, 17.711], [7.956, 8.358, 9.247], [7.593, 7.083, 12.542], [0.812, 1.533, 13.944], [1.373, 8.081, 19.45]]}, "run_times": ["melt and quench of 2 cells with the learned potential PET-MAD, 64 runs (158 atoms): 2,712 to 5,168 s each on 4 vCPUs (AMD EPYC, Intel Xeon).", "r²SCAN relaxation, 124 runs (158 atoms): 103 to 993 s each on 16 vCPUs (AMD EPYC, Intel Xeon).", "HSE06 single point, 3 runs (158 atoms): 887 to 1,082 s each on 16 vCPUs (Intel Xeon)."]}